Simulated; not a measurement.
{"series": "Al(C2H5)(EtCp)* → Al(C2H5)* + (EtCp)* (EtCp is ethylcyclopentadienyl, C7H9), on the clean faces of conductors", "what_changes": "the face", "about": "These values are gathered from the members' own records, and the series may have further members that aren't given here. A pair of members is compared in the methods that have both. The methods disagree on it if two put it in opposite orders, each by more than any stated margin, and it's otherwise too close to tell if one is within that margin. Signs are counted likewise. A percentage is null where the mean size is within the margin. Agreement between methods doesn't show that they're right.", "quantities": [{"quantity": "the reaction's energy, in eV", "methods_and_checks": ["Plane-wave PAW DFT. rev-vdW-DF2 made the structures and vibrations, from starts that learned potentials proposed, and r²SCAN+rVV10, optB88-vdW and RPBE are single points on those structures. optB88-vdW is close kin to rev-vdW-DF2, so their agreement shows little, and RPBE has no dispersion, so it binds large fragments too weakly. A star marks what is adsorbed. Each fragment is alone in its cell on a clean face, where a film that grows is crowded and rough. Energies are electronic, with no zero-point energy unless they say so. Against 9 binding energies of H, O and small molecules on Ru, Rh and Ir, derived from measurements, the mean absolute error was 0.33 eV (29% of the mean size) in rev-vdW-DF2, 0.49 (43%) in r²SCAN+rVV10, 0.33 (29%) in optB88-vdW and 0.29 (25%) in RPBE. In rev-vdW-DF2, all of them were too strong. RPBE's error is mostly that of NH₃ and two alkanes, which it binds too weakly or not at all. In rev-vdW-DF2, 7 differences between them of over 0.2 eV (0.61 on average) were 25% off, and 100% had the right sign. So rev-vdW-DF2 missed our pass mark (0.2 eV and 25%, with differences under 50% off and 85% right in sign). Trends between faces are barely tested. No measured case had a halogen, a precursor or a large ligand, or was on Mo or a compound. In all 26 whole reactions that were checked against tabulated enthalpies (of metal halides, carbonyls and RuO₄), all four methods put the way from the gaseous precursor to the film too far uphill, by a mean 1.6 to 1.9 eV a molecule (47% to 57% of the mean size). Their spread doesn't show this error, and how it's shared among the steps is unknown."], "members": [{"member": "CoAl(110)", "note": "Al(C2H5)(EtCp)* had the program's warning on its electronic state: unconfirmed nonmagnetic state. Al(C2H5)(EtCp)* has a ring that lies on the slab, and holds its Al by only one carbon, so it's well on the way to splitting.", "r²SCAN+rVV10": 0.23, "optB88-vdW": 0.02, "RPBE": -0.31}, {"member": "IrAl(110)", "note": "Al(C2H5)(EtCp)* has a ring that lies on the slab, and holds its Al by only one carbon, so it's well on the way to splitting.", "rev-vdW-DF2": -0.02, "optB88-vdW": -0.09, "RPBE": -0.26}, {"member": "NiAl(100)", "note": "Al(C2H5)(EtCp)* has a ring that lies on the slab, and holds its Al by only one carbon, so it's well on the way to splitting.", "rev-vdW-DF2": -1.19, "r²SCAN+rVV10": -1.35, "optB88-vdW": -1.17, "RPBE": -1.52}, {"member": "NiAl(110)", "rev-vdW-DF2": -0.04, "r²SCAN+rVV10": -0.25, "optB88-vdW": 0.15, "RPBE": 0.08}, {"member": "Ni₂Al₃(10-11)", "note": "Al(C2H5)(EtCp)* has a ring that lies on the slab, and holds its Al by only one carbon, so it's well on the way to splitting.", "rev-vdW-DF2": -0.66, "r²SCAN+rVV10": -0.65, "optB88-vdW": -0.69, "RPBE": -0.73}, {"member": "RuAl(100)", "rev-vdW-DF2": 0.29, "r²SCAN+rVV10": 0.5, "optB88-vdW": 0.29, "RPBE": 0.08}, {"member": "RuAl(110)", "note": "Al(C2H5)(EtCp)* has a ring that lies on the slab, and holds its Al by only one carbon, so it's well on the way to splitting.", "rev-vdW-DF2": -0.42, "r²SCAN+rVV10": -0.55, "optB88-vdW": -0.37, "RPBE": -0.57}]}, {"quantity": "the barrier, as the rise from the reactants to the highest of them, the top and the products, in eV", "methods_and_checks": ["Plane-wave PAW DFT. rev-vdW-DF2 made the structures and vibrations, from starts that learned potentials proposed, and r²SCAN+rVV10, optB88-vdW and RPBE are single points on those structures. optB88-vdW is close kin to rev-vdW-DF2, so their agreement shows little, and RPBE has no dispersion, so it binds large fragments too weakly. A star marks what is adsorbed. Each fragment is alone in its cell on a clean face, where a film that grows is crowded and rough. Energies are electronic, with no zero-point energy unless they say so. Against 15 barriers of small molecules on Ru, Rh, Ir and NiAl, derived from measurements (three are those of functionals that match molecular beams, one of them RPBE), the mean absolute error was 0.41 eV (46% of the mean size) in rev-vdW-DF2, 0.50 (55%) in r²SCAN+rVV10, 0.35 (39%) in optB88-vdW and 0.16 (18%) in RPBE. On average rev-vdW-DF2 put the 7 from the gas 0.56 eV (77%) too low, the 5 splittings on the surface 0.29 eV (31%) too low and the 3 recombinations 0.28 eV (22%) too high. In rev-vdW-DF2, 29 differences between them of over 0.2 eV (0.87 on average) were 58% off, and 86% had the right sign. So rev-vdW-DF2 missed our pass mark (0.2 eV and 25%, with differences under 50% off and 85% right in sign). RPBE met it. Trends between faces are barely tested. No measured case had a halogen, a precursor or a large ligand, or was on Mo or a silicide. In all 26 whole reactions that were checked against tabulated enthalpies (of metal halides, carbonyls and RuO₄), all four methods put the way from the gaseous precursor to the film too far uphill, by a mean 1.6 to 1.9 eV a molecule (47% to 57% of the mean size). Their spread doesn't show this error, and how it's shared among the steps is unknown."], "members": [{"member": "CoAl(110)", "note": "Al(C2H5)(EtCp)* had the program's warning on its electronic state: unconfirmed nonmagnetic state. Al(C2H5)(EtCp)* has a ring that lies on the slab, and holds its Al by only one carbon, so it's well on the way to splitting. On a rigid slab the saddle has no imaginary mode, so its lowest one is left out of the rates. The top has a moment, but r²SCAN+rVV10 would make the whole slab a magnet. So that method ran without spin, and its energy includes rev-vdW-DF2's change with spin, of -0.02 eV.", "rev-vdW-DF2": 0.52, "r²SCAN+rVV10": 0.59, "optB88-vdW": 0.49, "RPBE": 0.22}, {"member": "IrAl(110)", "note": "Al(C2H5)(EtCp)* has a ring that lies on the slab, and holds its Al by only one carbon, so it's well on the way to splitting.", "rev-vdW-DF2": 0.4, "r²SCAN+rVV10": 0.48, "optB88-vdW": 0.35, "RPBE": 0.33}, {"member": "NiAl(100)", "note": "On the lowest proposed path DFT found no saddle, and its start relaxed straight to the products. Al(C2H5)(EtCp)* has a ring that lies on the slab, and holds its Al by only one carbon, so it's well on the way to splitting.", "r²SCAN+rVV10": 0.0, "optB88-vdW": 0.16, "RPBE": 0.0}, {"member": "NiAl(110)", "rev-vdW-DF2": 0.33, "r²SCAN+rVV10": 0.25, "optB88-vdW": 0.42, "RPBE": 0.44}, {"member": "Ni₂Al₃(10-11)", "note": "Al(C2H5)(EtCp)* has a ring that lies on the slab, and holds its Al by only one carbon, so it's well on the way to splitting. On a rigid slab the saddle has no imaginary mode, so its lowest one is left out of the rates. ", "rev-vdW-DF2": 0.01, "r²SCAN+rVV10": 0.05, "optB88-vdW": 0.01, "RPBE": 0.0}, {"member": "RuAl(100)", "rev-vdW-DF2": 0.61, "r²SCAN+rVV10": 0.72, "optB88-vdW": 0.62, "RPBE": 0.45}, {"member": "RuAl(110)", "note": "Al(C2H5)(EtCp)* has a ring that lies on the slab, and holds its Al by only one carbon, so it's well on the way to splitting.", "r²SCAN+rVV10": 0.33, "optB88-vdW": 0.25, "RPBE": 0.2}]}]}